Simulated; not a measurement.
{"formula": "MgTe", "space_group": "R3m", "property": "lattice thermal conductivity", "of": {"temperature_K": 600}, "method": {"name": "the phonons' Boltzmann equation with three-phonon, four-phonon and isotope scattering, and wave-like tunnelling between branches, on forces from r²SCAN+rVV10", "program": "The DFT code, phono3py 4.13 and FourPhonon 1.3, with our own scripts for the force constants", "known_error": "In our tests near 300 K, some in PBEsol, crystals that were too anharmonic for this method or had imaginary modes came out at 0.3 to 4 times the measured value."}, "notes": ["An element's sites are numbered in the order in which the structure lists them.", "Wavevectors q are in the reciprocal axes of the conventional cell.", "The values leave out spin–orbit coupling.", "The remaining notes are on the crystal's structure and ground state.", "The gap in r²SCAN+rVV10 is typically 20 to 30% too narrow, by our tests.", "With spin–orbit coupling a gap in r²SCAN+rVV10 is usually too narrow, so it needn't be nearer the real one than the gap without."], "caution": "Some of these results are doubtful; see the notes after them.", "structure": {"cell": {"a": 4.559, "c": 33.413}, "sites": [["Mg", "3a", 0, 0, 0], ["Mg", "3a", 0, 0, 0.222], ["Mg", "3a", 0, 0, 0.4444], ["Te", "3a", 0, 0, 0.0835], ["Te", "3a", 0, 0, 0.3056], ["Te", "3a", 0, 0, 0.528]], "relaxed_in": "r²SCAN+rVV10", "starting_structure": "a calculated one from the Alexandria database"}, "values": {"conductivity_W_per_m_K": null}, "ground_state": {"method": "r²SCAN+rVV10", "program": "dft", "energy_above_hull_meV_per_atom": 0, "magnetic_order": "none"}, "notes_on_the_results": {"notes": ["The conductivity isn't settled, since in displacements as large as thermal motion's at 600 K the cubic forces are 32.3% of the harmonic ones, and we trust force constants of the lattice at rest only up to 30%. Its phonons' widths are on average 2.7% of their frequencies. The fitted force constants give no imaginary phonon.", "The solution itself came to 4.99 W/(m K), as a mean over directions. That and the figures below may be far off, and count as no values. In our tests, crystals that were too anharmonic mostly came out at 0.4 to 0.9 times their measured conductivities, but CuI at 4 times. The force constants were fitted to the forces in 186 randomly displaced supercells, with Born charges found by perturbation theory with r²SCAN.", "By direction, the solution came to 4.87 W/(m K) in the plane of a and b, and 5.22 along c.", "The heat capacity is 1.22 MJ/(m³ K). In displacements as large as classical thermal motion's, the cubic forces are 32% of the harmonic ones. The strongest bonds set that figure, which says little of a loosely held atom. Over all the modes, most of which carry little heat, the phonons' widths are on average 2.7% of their frequencies, and would be 1.0% without four-phonon scattering. Four-phonon collisions make 31% of the scattering of those that carry the heat.", "Half of the heat is carried by phonons below 33 cm⁻¹, and nine tenths below 78, in a spectrum that reaches 290 and whose widest gap runs from 121 to 231. Half is carried by free paths of over 45 nm, in modes that hold 1.6% of the heat capacity. Half is carried by phonons that are faster than 1.9 km/s, and half by those that live longer than 25 ps. These medians follow whichever modes still carry the heat, so more scattering can raise them.", "By frequency, in steps of 10 cm⁻¹ from zero, the shares of the heat are 4, 19, 22, 11, 9, 11, 8, 6, 4 and 3%, with 3% above 100. By branch, counted from the lowest at each wavevector, the first 6 carry 17, 23, 24, 5, 5 and 6%, and the other 12 together 19%.", "These are the 8 modes with the largest shares of the heat on this mesh of 2,025 wavevectors, each with its number of equivalent wavevectors, its frequency, speed and lifetime, and their joint share: branch 3 at q = (1/15, 0, 0), ×6, 22 cm⁻¹, 3.9 km/s, 140 ps, 5.4%; branch 3 at q = (0, 0, 1/3), ×2, 14 cm⁻¹, 4.2 km/s, 550 ps, 4.5%; branch 3 at q = (0, 1/15, 1/3), ×6, 24 cm⁻¹, 3.7 km/s, 92 ps, 2.6%; branch 3 at q = (1/15, 0, 1/3), ×6, 26 cm⁻¹, 3.9 km/s, 67 ps, 2.1%; branch 2 at q = (1/15, 0, 0), ×6, 10 cm⁻¹, 1.7 km/s, 260 ps, 2.0%; branch 2 at q = (1/15, 0, 1/3), ×6, 12 cm⁻¹, 2.2 km/s, 190 ps, 1.9%; branch 2 at q = (0, 1/15, 1/3), ×6, 12 cm⁻¹, 2.0 km/s, 200 ps, 1.6%; branch 1 at q = (0, 1/15, 1/3), ×6, 12 cm⁻¹, 1.8 km/s, 200 ps, 1.4%. The modes nearest Γ also stand for the longer waves that the mesh misses, so their shares, and those of the lowest frequencies, depend on the mesh. The four-phonon rates are sampled at random, so the lifetime and share of a mode that is scattered mostly that way can be far off.", "It would be 52% higher without four-phonon scattering, 2% higher with one isotope of each element, and the same by relaxation times, which treat every collision as resisting the flow. Tunnelling between modes gives 2% of it, or 0.09 W/(m K), which is left out of the shares of the heat above. Our own correction for the longest sound waves, which phono3py's mesh samples poorly, gives 9% of the conductivity. In grains of 100 nm, whose walls scatter every phonon, it is 2.87 W/(m K), or 58% as much. That includes 0.09 W/(m K) of tunnelling, which was calculated again with the walls' scattering added to the modes' widths. Of the heat in those grains, tunnelling aside, half is carried below 51 cm⁻¹ and nine tenths below 88, and the lowest three branches carry 47%. With tunnelling, the conductivity within such a grain is 2.93 W/(m K) along a, 2.93 along b and 2.75 along c.", "By the fitted force constants, the lowest optical mode at Γ is 36 cm⁻¹, moving the atoms mostly perpendicular to c, with 84% of its kinetic energy on Te (50% on Te2 and 32% on Te1) and 16% on Mg; and the lowest mode of the waves that double the cell, at q = (0, 0, 3/2), is 23 cm⁻¹, moving the atoms mostly perpendicular to c, with 84% of its kinetic energy on Te (57% on Te2 and 19% on Te1) and 16% on Mg (11% on Mg1). Under 40 cm⁻¹ the fit can be off by tens of cm⁻¹, and can hide a weak instability. A mode can be low because its atoms are heavy, so these shares needn't show which atom is held most loosely.", "A separate calculation of its harmonic spectrum, by frozen waves, found no imaginary mode at its own wavevectors."]}, "run_times": {"this_property": ["Drawing of randomly displaced supercells: 1 s on 4 vCPUs (AMD EPYC).", "r²SCAN+rVV10 single point, 90 runs: from 7 s (30 atoms, 2×2×2 k-mesh) to 21 s (30 atoms, 20 k-points) on 16 vCPUs, summing to 17 min.", "r²SCAN+rVV10 single point, 100 runs: from 13 s (18 atoms, 2×2×2 k-mesh) to 28 s (24 atoms, 8 k-points) on 4 vCPUs, summing to 35 min.", "r²SCAN DFPT permittivity and Born charges with their ground state (6 atoms, 50 k-points, further k-points of its own for the field's response): 83 s on 4 vCPUs (Intel Xeon).", "phono3py and FourPhonon, phonon Boltzmann transport with three-phonon scattering and randomly sampled four-phonon processes, after a fit of force constants to given forces (6 atoms, 2,025 three-phonon q-points): 3.2 min on 16 vCPUs (AMD EPYC).", "Together these used 7.8 vCPU-hours."]}}